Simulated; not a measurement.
{"formula": "MoSe2", "space_group": "P6_3/mmc", "property": "relaxed structure and ground state", "method": {"name": "OFR2", "program": "VASP 6.6.1", "in_general": "The crystal is relaxed with density functional theory in VASP, a plane-wave PAW code, using OFR2, a meta-GGA functional that takes the density's Laplacian in place of the orbitals' kinetic energy, with spin. DFT starts from a learned potential's guess (PET-MAD or PET-OMat) where that lies near the starting structure, and from the starting structure too where the guess goes far. A few collinear magnetic orders are tried wherever a moment survives, and the relaxation keeps the starting symmetry unless such an order lowers it. All this is at 0 K, for perfectly ordered crystals, without zero-point energy, spin–orbit coupling, a Hubbard U or long-range dispersion forces. VASP gives the energies, forces and stresses, and our own optimiser moves the atoms and the cell, with the stress corrected for the finite cutoff. In our tests 14 of 17 magnets with up to four atoms gave a result, for 4 to 38 core-hours each, and most larger ones hadn't after three hours on 16 CPUs. Its stress missed its energy's slope by enough to move the volumes of elemental H, Mn and Fe by 4 to 5%, and its forces on Zr were noisy by up to 0.08 eV/Å. Two elements that it doesn't take here converged in it to energies that seem too low by over 0.1 eV per atom, and a compound could do the same.", "caveats": ["In our tests this functional took one or more elements, which it isn't run on, to energies that seem too low by over 0.1 eV per atom. A compound could do the same."]}, "structure": {"cell": {"a": 3.294, "c": 13.275}, "sites": [["Mo", "2c", "1/3", "2/3", 0.25], ["Se", "4f", "1/3", "2/3", 0.6251]], "relaxed_in": "OFR2", "starting_structure": "a calculated one from the Materials Project", "before_relaxation": {"space_group": "P6_3/mmc", "cell": {"a": 3.322, "c": 13.543}, "sites": [["Mo", "2c", "1/3", "2/3", 0.25], ["Se", "4f", "1/3", "2/3", 0.6278]]}}, "values": {"volume_Å3_per_atom": 20.79, "density_g_per_cm3": 6.76, "formation_energy_eV_per_atom": -0.735, "band_gap_eV": 1.01, "least_direct_gap_eV": 1.45, "magnetic_order": "none"}, "measured": ["Measured at an unlisted temperature: a = 3.288 Å and c = 12.900 Å (James and Lavik, Acta Crystallographica 16, 1183, 1963; COD 2310945). The relaxed volume is 3.3% larger. Only the cell is compared, since that entry's coordinates are uncertain."], "notes_on_the_results": {"notes": ["Relaxed MoSe₂: space group P6_3/mmc, 6 atoms in the primitive cell, 20.79 Å³ per atom, 6.76 g/cm³", "Neighbours: Mo has 6 Se at 2.52 Å and 6 Mo at 3.29 Å [MoSe₆ trigonal prism]. Se has 3 Mo at 2.52 Å.", "The strongest bonds, judged by their lengths, form layers, and the shortest contact between those is Se–Se at 3.83 Å.", "Formation energy: −0.735 eV per atom, from bcc Mo (space group Im-3m) and trigonal Se (space group P3_121).", "Magnetism: no moments survive from a start with parallel spins.", "Band gap (OFR2): 1.01 eV, indirect, from Γ to a point near k = (0.19, 0.18, 0). The least direct gap is 1.45 eV, at K. Here k is in the reciprocal axes of the conventional cell."]}, "run_times": {"this_calculation": ["VASP, OFR2 single point (6 atoms, 72 k-points, spin-polarised, light settings): 1.7 min on 4 vCPUs (AMD EPYC).", "The learned potential PET-OMat, finite-difference Hessian to precondition DFT's relaxation, 2 runs (6 atoms): 8 s each on 4 vCPUs (AMD EPYC).", "VASP, OFR2 relaxation, 2 runs (6 atoms): 3.8 min (243 k-points, 3 steps) and 7.3 min (72 k-points, 7 steps) on 4 vCPUs (AMD EPYC).", "VASP, OFR2 single point with band energies (6 atoms, 98 k-points, bands at 127 k-points): 4.1 min on 4 vCPUs (AMD EPYC).", "Together these used 68 vCPU-minutes."]}}